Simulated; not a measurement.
{"formula": "ScTi2Pt3", "space_group": "P2/m", "property": "Bader charges", "method": {"name": "r²SCAN, with Bader's analysis of the density", "program": "our DFT code", "known_error": "In our tests on over 100 crystals, our DFT code's and VASP's mean charges of an element differed by 0.01 e in the median, and by about 0.3 e at most, in perchlorates, where our DFT code's match a calculation with all the electrons."}, "notes": ["Sites are numbered by element in the order of the structure's list, and are given only where an element's atoms differ by 0.05 e or more.", "A Bader charge is not an oxidation state: in a salt it's usually smaller, and in an alloy it also counts how the atoms share the space.", "Our own script averages the atoms' charges, and gives any maximum of the density on a bond between two like atoms of a non-metal or metalloid to those atoms.", "Electrons between the atoms, as in an electride, count as an atom's unless the density has a maximum there.", "The values leave out spin–orbit coupling.", "The remaining notes are on the crystal's structure and ground state.", "r²SCAN can give a metal moments that are too large, or that the real one lacks, and can choose the wrong order."], "structure": {"cell": {"a": 4.83, "b": 5.739, "c": 7.31, "beta": 107.02}, "sites": [["Sc", "2m", 0.2747, 0, 0.6609], ["Ti", "1a", 0, 0, 0], ["Ti", "1b", 0, 0.5, 0], ["Ti", "2n", 0.2568, 0.5, 0.6491], ["Pt", "2j", 0.5, 0.2545, 0], ["Pt", "4o", 0.2381, 0.256, 0.319]], "relaxed_in": "r²SCAN", "starting_structure": "a calculated one from the Alexandria database"}, "values": {"mean_charges_e": {"Sc": 1.6, "Ti": 1.46, "Pt": -1.51}, "charges_of_unlike_sites_e": {"Ti1": 1.51, "Ti2": 1.53, "Ti3": 1.4, "Pt1": -1.41, "Pt2": -1.55}, "mean_basin_volumes_Å3": {"Sc": 9.8, "Ti": 9.9, "Pt": 22.4}}, "ground_state": {"method": "r²SCAN", "program": "our DFT code", "energy_above_hull_meV_per_atom": 61, "magnetic_order": "antiferromagnetic"}, "run_times": {"this_property": ["Our DFT code, r²SCAN single point with Bader charges (24 atoms, 240 k-points, spin-polarised): 66 s on 16 vCPUs (AMD EPYC)."]}}